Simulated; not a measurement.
{"formula": "BeSnAs2", "space_group": "I-42d", "property": "large polarons", "method": {"name": "r²SCAN, by Fröhlich's model and Feynman's solution of it, from the band masses, the Born charges and the vibrations at Γ", "program": "dft", "known_error": "In our tests on six simple semiconductors and halides, the electrons' coupling lay within 20% of the value that follows from measurements in five (listed by Devreese, arXiv:cond-mat/0004497) and was half of it in CuCl (whose measured phonon we took from memory), and holes, edges of d or f bands and compounds of Pb, Bi or Po weren't tested."}, "notes": ["Spin–orbit coupling is left out. Where the edge is made of the p, d or f levels of Sn or As, it can change a mass severalfold, and the other values change with the mass.", "Masses are in electron masses, at the polar phonons' energy from each band edge, and α is the Fröhlich coupling. The model leaves out short-range forces, which can trap a carrier whatever its α.", "Here k is in the reciprocal vectors of the cell that is given.", "The remaining notes are on the crystal's structure and ground state.", "With spin–orbit coupling a gap in r²SCAN is usually too narrow, so it needn't be nearer the real one than the gap without."], "caution": "Some of these results are doubtful; see the notes after them.", "values": {"electron_frohlich_coupling": 0.164, "electron_polaron_binding_meV": 4.9, "electron_polaron_mass_m_e": 0.32, "hole_frohlich_coupling": 0.144, "hole_polaron_binding_meV": 4.4, "hole_polaron_mass_m_e": 0.27, "mean_longitudinal_polar_phonon_meV": 30}, "structure": {"cell": {"a": 5.613, "c": 11.293}, "sites": [["Be", "4a", 0, 0, 0], ["Sn", "4b", 0, 0, 0.5], ["As", "8d", 0.1974, 0.25, 0.125]], "relaxed_in": "r²SCAN", "starting_structure": "a calculated one from the Materials Project"}, "ground_state": {"method": "r²SCAN", "program": "dft", "energy_above_hull_meV_per_atom": 0, "magnetic_order": "none"}, "notes_on_the_results": {"notes": ["ε∞ is 11.48 and ε₀ is 13.3, and 1/ε∞ − 1/ε₀, as a mean over directions, is 0.0120. The longitudinal polar modes that screen most lie between 16 and 64 meV. One mean stands for them only roughly.", "Electrons, at a point near k = (0, 0, 0.68): the conductivity mass is 0.31, and α uses ⟨√m⟩² = 0.36. Summed over the polar modes, α is 0.16, and with a mean phonon of 30 meV the length √(ħ/2mω) is 18.8 Å. The polaron is bound by 4.9 meV, and its mass is 0.32. With the band's anisotropy, the coupling is taken to add to the polaron's mass as α = 0.19 would in a round band. By direction and band, the masses run from about 0.22 to 1.3 or more, so one mass stands for them only roughly.", "Holes, at Γ: the conductivity mass is 0.27, and α uses ⟨√m⟩² = 0.30, over 2 bands. Summed over the polar modes, α is 0.14, and with a mean phonon of 30 meV the length √(ħ/2mω) is 20.5 Å. The polaron is bound by 4.4 meV, and its mass is 0.27. By direction and band, the masses run from about 0.071 to 2.1 or more, so one mass stands for them only roughly.", "With so narrow a calculated gap, ε∞ and a light band's mass can be far off, and the polarons' values with them.", "The remaining notes are on the crystal's structure and ground state.", "At its size, the gap in r²SCAN is typically 20 to 40% too narrow, by our tests, and can be under half the real one."]}, "run_times": {"this_property": ["r²SCAN DFPT Γ-point phonons, permittivity and Born charges with their ground state (8 atoms, 147 k-points, 1,560-point k-mesh for the field's response in a reduced basis): 19 min on 16 vCPUs (AMD EPYC).", "r²SCAN single point with band energies, 3 runs (8 atoms, 75 k-points): from 14 s (bands at 1 k-point) to 26 s (bands at 49 k-points) on 4 vCPUs (Intel Xeon), summing to 66 s.", "Together these used 5.0 vCPU-hours."]}}